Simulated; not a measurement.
{"formula": "CuAuSb3", "space_group": "P-6c2", "property": "plasma frequency and Fermi velocity", "method": {"name": "r²SCAN", "program": "The DFT code and BoltzTraP2 26.3.1", "known_error": "In our tests on 28 metals, its plasma frequencies missed the measured ones by 13% in the median and were mostly too high, most of all in the magnets Fe and FeSn, at 1.7 and 2.6 times the measured."}, "notes": ["BoltzTraP2 interpolated the bands from 3192 irreducible k-points. The sums over the Fermi surface are at 300 K, without spin–orbit coupling. The plasma frequency is Drude's, unscreened. All electrons are taken to have one mean free path λ, which isn't calculated. Correlations that make electrons heavier are left out."], "values": {"plasma_frequency_eV": 5.84, "rms_fermi_velocity_1e5_m_per_s": 8.81, "resistivity_times_mean_free_path_1e-16_ohm_m2": 13.4, "lowest_plasma_frequency_eV": 5.68, "highest_plasma_frequency_eV": 6.16, "resistivity_times_mean_free_path_along_best_axis_1e-16_ohm_m2": 12.1, "resistivity_times_mean_free_path_along_worst_axis_1e-16_ohm_m2": 14.2}, "structure": {"cell": {"a": 6.934, "c": 5.434}, "sites": [["Cu", "2a", 0, 0, 0], ["Au", "2c", "1/3", "2/3", 0], ["Sb", "6k", 0.3649, 0.0579, 0.25]], "relaxed_in": "r²SCAN", "starting_structure": "a calculated one from the Alexandria database"}, "ground_state": {"method": "r²SCAN", "program": "dft", "energy_above_hull_meV_per_atom": 136, "magnetic_order": "none"}, "notes_on_the_results": {"notes": ["The plasma frequency is 5.68 eV in the ab plane and 6.16 along c, with a root mean square of 5.84. On their own k-mesh, these sums have 0.38 states per eV and atom at the Fermi level.", "The resistivity times λ is 14.2 × 10⁻¹⁶ Ω m² in the ab plane and 12.1 along c, with a harmonic mean of 13.4."]}, "run_times": {"this_property": ["r²SCAN single point with band energies (10 atoms, 252 k-points, bands at 40 k-points): 75 s on 4 vCPUs (Intel Xeon).", "r²SCAN single point with band energies, 13 runs (10 atoms, 252 k-points): from 9 s (bands at 98 k-points) to 48 s (bands at 1,064 k-points) on 16 vCPUs (AMD EPYC), summing to 6.0 min.", "BoltzTraP2, band interpolation and Boltzmann transport, 5 runs (10 atoms): from 8 s (6 bands, 40 irreducible k-points) to 22 s (8 bands, 1,260 irreducible k-points) on 4 vCPUs (AMD EPYC), summing to 59 s.", "BoltzTraP2, band interpolation and Boltzmann transport (10 atoms, 8 bands, 3,192 irreducible k-points): 68 s on 32 vCPUs (Intel Xeon).", "Together these used 2.3 vCPU-hours."]}}